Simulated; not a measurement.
{"material": "amorphous La₅₆Al₂₇Hf₁₇ oxynitride with 23% N", "family": "amorphous high-κ oxides", "design": {"base": "La", "second": "Al", "second_percent": 27, "third": "Hf", "third_percent": 17, "fourth": null, "fourth_percent": 0, "nitrogen": 23}, "nominal_atomic_percent": {"Al": 11.15, "Hf": 7.02, "La": 23.13, "N": 13.5, "O": 45.2}, "method": "One cell of this glass, which learned potentials quenched from the melt and DFT then relaxed. One cell's values scatter about the glass's. Springs kept the hot anions from pairing. So fast a quench leaves more disorder than a real glass has, and the composition may really crystallise or unmix. VASP then calculated the cells in r²SCAN+rVV10 at one k-point, without spin. A cell counts as relaxed if no force is over 0.15 eV/Å. A learned potential proposes how the ions follow a strain or a field, and directions in which it slides are pinned. That can leave one cell's modulus a fifth too high. The moduli are Voigt's averages, an upper bound. Neighbours are counted within 1.32 times the cation's usual distance to its three nearest anions, and their means are over the cations. The mean bond length averages each kind of bond's median. The formation energy is from the elements' crystals and molecules, whose runs had their own cutoff and k-meshes, with no correction. The electrons' responses are plain r²SCAN's. The spectrum is of independent electrons on a finer mesh, with the empty bands raised by HSE06's shift. Tauc's line is fitted where α is 30,000 to 200,000 per cm, and no gap is given where it ends well below the cells' lowest transitions. The index is at 633 nm, from ε∞ in a finite field, with that spectrum's dispersion.", "check_against_measurements": {"summary": "Against measurements on dense films and bulk glasses of oxides and oxynitrides, this method's mean error, and its root-mean-square error in a change, were: density 1% low and 5% (45 cases); Young's modulus 18% low and 21% (29 cases); index 1% high and 3% (34 cases); dielectric constant κ 3% low and 37% (76 cases); Tauc gap 13% low and 23% (31 cases, and 1 with no value). Over amorphous materials of all sorts, they were 1% high and 2% for 50 bond lengths, and 1% high and 13% for 53 coordination numbers. No formation energy or thermal conductivity was compared.", "properties": {"density": {"bar": "met", "least_change_taken_as_resolved": "12%"}, "Young's modulus": {"bar": "missed, with an error in a change of 21% (23% among films), against a bar of 11% and 64% for predicting no change", "least_change_taken_as_resolved": "26%"}, "refractive index": {"bar": "missed, with an error in a change of 4.1% among films, against a bar of 3.5% and 19% for predicting no change", "least_change_taken_as_resolved": "7%"}, "dielectric constant κ": {"bar": "missed, with an error in a change of 37% (45% among films), against a bar of 15% and 90% for predicting no change", "least_change_taken_as_resolved": "57%"}, "Tauc gap": {"bar": "missed, with an error in a change of 23%, against a bar of 9% and 39% for predicting no change", "least_change_taken_as_resolved": "26%"}, "mean bond length": {"bar": "missed, with an error in a change of 2.7% among films, against a bar of 2% and 22% for predicting no change", "least_change_taken_as_resolved": "4%"}, "mean coordination number": {"bar": "missed, with an error in a change of 13% (15% among films), against a bar of 10% and 69% for predicting no change", "least_change_taken_as_resolved": "17%"}}}, "known_limit": "In the comparison with measurements, five of nine films with much La or Zr had a calculated κ of 1.6 to 1.8 times the measured one, though two of LaLuO₃ had a third too little. So a rise in κ that comes from adding either may not be real.", "atoms_in_the_cell": {"Al": 11, "Hf": 7, "La": 23, "N": 14, "O": 44}, "density_g_per_cm3": 5.934, "youngs_modulus_gpa": 81.897, "mean_coordination": 5.439, "mean_bond_length_angstrom": 2.291, "formation_energy_ev_per_atom": -3.039, "static_dielectric_constant": 21.277, "refractive_index": 2.107, "tauc_gap_ev": 3.626, "bulk_modulus_gpa": 75.833, "shear_modulus_gpa": 31.022, "electronic_dielectric_constant": 4.24, "hse06_gap_between_levels_at_gamma_ev": 3.299, "failures": [], "structure_from_the_learned_potential": {"cubic_cell_side_angstrom": 11.648, "positions_angstrom": {"Al": [[9.025, 0.154, 3.948], [6.994, 3.043, 10.933], [11.303, 10.084, 10.092], [7.884, 8.152, 7.747], [4.859, 3.719, 5.167], [6.597, 10.643, 7.285], [8.134, 8.772, 4.859], [5.924, 5.758, 6.964], [2.581, 6.307, 7.025], [6.186, 6.355, 4.034], [8.189, 5.385, 9.236]], "Hf": [[7.146, 2.101, 2.864], [8.324, 0.314, 9.118], [4.983, 8.832, 6.028], [1.413, 1.654, 2.53], [10.477, 3.199, 8.054], [1.183, 1.477, 9.226], [1.549, 4.785, 4.074]], "La": [[1.275, 3.838, 0.004], [11.576, 6.897, 9.478], [2.466, 7.833, 4.084], [7.913, 5.485, 1.585], [8.677, 8.804, 10.974], [4.511, 1.012, 8.58], [4.02, 4.44, 9.369], [0.137, 10.232, 3.568], [10.599, 6.437, 5.478], [2.117, 9.745, 7.97], [7.501, 2.565, 6.635], [1.06, 1.14, 5.796], [4.618, 0.369, 4.56], [5.93, 9.185, 2.57], [10.27, 3.064, 3.897], [10.414, 1.078, 0.283], [4.199, 4.072, 1.972], [10.209, 10.161, 6.857], [2.338, 10.648, 0.311], [5.946, 0.433, 0.323], [11.341, 7.126, 1.777], [2.811, 7.192, 0.456], [5.078, 9.247, 10.054]], "N": [[0.943, 2.838, 4.154], [9.094, 8.14, 6.362], [7.586, 7.479, 3.638], [11.471, 9.157, 8.514], [4.775, 10.197, 7.64], [2.777, 2.325, 1.29], [4.365, 11.305, 10.597], [0.827, 11.461, 10.346], [9.507, 1.421, 7.952], [6.742, 9.862, 5.579], [1.354, 6.024, 5.681], [6.761, 0.747, 7.856], [7.842, 9.89, 8.499], [2.137, 5.949, 2.471]], "O": [[9.194, 7.084, 0.781], [4.939, 2.523, 6.44], [7.965, 1.537, 10.756], [4.095, 9.803, 4.403], [1.526, 8.881, 1.961], [2.774, 8.84, 10.237], [5.927, 0.147, 2.662], [6.157, 5.023, 5.336], [9.192, 10.068, 4.083], [4.829, 7.349, 4.495], [1.975, 6.033, 8.675], [0.725, 10.359, 5.885], [8.198, 7.152, 9.225], [11.343, 2.623, 10.106], [6.262, 7.467, 7.187], [8.185, 3.757, 3.106], [6.538, 2.858, 1.029], [11.104, 8.738, 11.249], [2.355, 0.406, 3.893], [7.716, 4.624, 10.776], [4.203, 5.463, 7.198], [3.078, 8.001, 6.634], [0.63, 2.643, 7.563], [7.845, 1.27, 4.684], [8.833, 0.919, 2.315], [9.713, 10.942, 10.406], [5.825, 5.699, 2.424], [5.538, 2.734, 10.047], [6.844, 9.902, 0.244], [11.486, 8.006, 4.005], [9.886, 4.998, 8.878], [10.621, 0.64, 4.551], [4.387, 8.796, 1.007], [0.425, 0.031, 1.686], [3.498, 4.313, 4.334], [2.623, 2.655, 9.805], [0.638, 6.094, 11.487], [3.576, 5.075, 11.469], [9.794, 3.803, 6.23], [11.468, 2.724, 1.527], [6.957, 4.829, 8.053], [11.044, 5.252, 3.518], [2.271, 0.492, 7.772], [5.481, 2.685, 3.815]]}}, "structure_relaxed_by_dft": {"cubic_cell_side_angstrom": 11.644, "positions_angstrom": {"Al": [[9.031, 0.156, 3.933], [6.983, 3.033, 10.944], [11.309, 10.081, 10.085], [7.867, 8.149, 7.771], [4.856, 3.708, 5.179], [6.585, 10.637, 7.274], [8.125, 8.786, 4.874], [5.928, 5.758, 6.96], [2.584, 6.303, 7.028], [6.186, 6.352, 4.043], [8.175, 5.389, 9.245]], "Hf": [[7.142, 2.082, 2.853], [8.298, 0.325, 9.127], [4.974, 8.818, 6.031], [1.404, 1.639, 2.507], [10.466, 3.218, 8.057], [1.194, 1.499, 9.204], [1.548, 4.782, 4.074]], "La": [[1.288, 3.848, 0.004], [11.601, 6.887, 9.475], [2.471, 7.856, 4.089], [7.884, 5.485, 1.559], [8.702, 8.807, 10.959], [4.513, 1.016, 8.549], [4.066, 4.422, 9.358], [0.15, 10.236, 3.568], [10.578, 6.429, 5.482], [2.119, 9.76, 7.965], [7.51, 2.564, 6.614], [1.063, 1.145, 5.776], [4.62, 0.343, 4.576], [5.954, 9.161, 2.58], [10.261, 3.063, 3.858], [10.417, 1.075, 0.253], [4.211, 4.069, 1.998], [10.207, 10.147, 6.872], [2.31, 10.6, 0.293], [5.921, 0.419, 0.326], [11.353, 7.118, 1.789], [2.842, 7.165, 0.458], [5.078, 9.245, 10.045]], "N": [[0.943, 2.828, 4.135], [9.079, 8.147, 6.378], [7.569, 7.492, 3.668], [11.452, 9.126, 8.518], [4.753, 10.206, 7.628], [2.759, 2.346, 1.287], [4.367, 11.274, 10.585], [0.832, 11.466, 10.307], [9.467, 1.464, 7.978], [6.72, 9.89, 5.557], [1.354, 6.027, 5.683], [6.754, 0.741, 7.839], [7.804, 9.877, 8.508], [2.141, 5.93, 2.459]], "O": [[9.195, 7.083, 0.778], [4.897, 2.516, 6.456], [7.951, 1.521, 10.779], [4.076, 9.783, 4.403], [1.553, 8.883, 1.981], [2.759, 8.81, 10.242], [5.931, 0.157, 2.672], [6.154, 5.013, 5.339], [9.186, 10.07, 4.088], [4.822, 7.333, 4.516], [1.974, 6.03, 8.676], [0.727, 10.362, 5.905], [8.142, 7.151, 9.254], [11.355, 2.639, 10.107], [6.264, 7.468, 7.176], [8.176, 3.757, 3.067], [6.499, 2.862, 1.033], [11.133, 8.779, 11.284], [2.341, 0.373, 3.865], [7.714, 4.612, 10.78], [4.207, 5.476, 7.199], [3.073, 8.002, 6.644], [0.61, 2.628, 7.548], [7.875, 1.289, 4.674], [8.842, 0.922, 2.302], [9.719, 10.934, 10.351], [5.806, 5.747, 2.416], [5.555, 2.714, 10.019], [6.854, 9.894, 0.226], [11.469, 8.02, 4.018], [9.872, 5.022, 8.871], [10.626, 0.643, 4.542], [4.409, 8.771, 1.02], [0.422, 0.011, 1.657], [3.495, 4.299, 4.346], [2.639, 2.659, 9.792], [0.644, 6.084, 11.488], [3.644, 5.074, 11.461], [9.775, 3.8, 6.225], [11.457, 2.707, 1.515], [6.949, 4.826, 8.059], [11.047, 5.255, 3.513], [2.275, 0.503, 7.754], [5.498, 2.683, 3.838]]}}, "run_times": ["melt and quench on the learned potential PET-MAD-S 1.6 (with VASP's single points, to correct its pressure), 6 runs (97 to 104 atoms): 5,162 to 8,750 s each on 4 vCPUs (AMD EPYC, Intel Xeon).", "r²SCAN+rVV10 relaxation in VASP, 6 runs (97 to 104 atoms): 359 to 2,083 s each on 16 vCPUs (AMD EPYC, Intel Xeon).", "r²SCAN response to a field in VASP, 4 runs (97 to 102 atoms): 2,865 to 5,089 s each on 16 vCPUs (AMD EPYC).", "r²SCAN+rVV10 force constants in VASP, 4 runs (97 to 102 atoms): 1,130 to 1,593 s each on 16 vCPUs (AMD EPYC, Intel Xeon).", "r²SCAN+rVV10 elastic constants in VASP, 6 runs (97 to 104 atoms): 1,346 to 2,719 s each on 16 vCPUs (AMD EPYC, Intel Xeon).", "HSE06 levels in VASP, 4 runs (97 to 102 atoms): 459 to 556 s each on 16 vCPUs (AMD EPYC, Intel Xeon).", "r²SCAN optical spectrum in VASP, 4 runs (97 to 102 atoms): 1,041 to 1,952 s each on 16 vCPUs (AMD EPYC)."]}